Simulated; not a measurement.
{"formula": "CaCuN", "space_group": "P4/mmm", "property": "band gap", "method": {"name": "HSE06, without phonons or spin–orbit coupling, but for the values that name the coupling", "program": "dft", "known_error": "In our tests on 80 compounds of Cu or Ag, HSE06 missed the measured gap by 0.35 eV on average, and was usually too narrow."}, "notes": ["The change that spin–orbit coupling makes to the gap is from HSE06 made self-consistent with it."], "caution": "The crystal's structure or ground state is in some doubt; see the notes after the results.", "structure": {"cell": {"a": 3.54, "c": 3.662}, "sites": [["Ca", "1a", 0, 0, 0], ["Cu", "1d", 0.5, 0.5, 0.5], ["N", "1c", 0.5, 0.5, 0]], "relaxed_in": "r²SCAN", "starting_structure": "a calculated one from the Alexandria database"}, "values": {"band_gap_eV": 0.47, "gap_type": "indirect", "valence_top_at": "Z", "conduction_bottom_at": "A", "least_direct_gap_eV": 1.16, "least_direct_gap_at": "A", "band_gap_with_spin_orbit_eV": 0.42, "least_direct_gap_with_spin_orbit_eV": 1.12}, "ground_state": {"method": "r²SCAN", "program": "dft", "energy_above_hull_meV_per_atom": 89, "band_gap_eV": 0.0, "magnetic_order": "none"}, "notes_on_the_results": {"notes": ["The remaining notes are on the crystal's structure and ground state.", "The crystal lies 89 meV per atom above another structure of this formula, one from Alexandria in space group P4_2/mmc.", "The ground state's bands, in r²SCAN, touch or overlap only slightly, and that functional can close a real gap."]}, "run_times": {"this_property": ["HSE06 single point with band energies (3 atoms, 384 k-points, bands at 1 k-point): 7 s on 16 vCPUs (Intel Xeon).", "HSE06 single point (3 atoms, 384 k-points): 8 s on 16 vCPUs (Intel Xeon).", "r²SCAN+SOC single point with band energies (3 atoms, 588 k-points, with a search for the band edges over many further k-points): 12 s on 4 vCPUs (Intel Xeon).", "HSE06+SOC single point (3 atoms, 384 k-points): 12 s on 16 vCPUs (AMD EPYC).", "Together these used 8.0 vCPU-minutes."]}}